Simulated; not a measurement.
{"series": "Loss of a proton from Ce(III) with n × catecholate, at a net charge of +3 − 2n", "what_changes": "the number of ligands, n", "about": "These values are gathered from the members' own records, and the series may have further members that aren't given here. A pair of members is compared in the methods that have both. The methods disagree on it if two put it in opposite orders, each by more than any stated margin, and it's otherwise too close to tell if one is within that margin. Signs are counted likewise. A percentage is null where the mean size is within the margin. Agreement between methods doesn't show that they're right.", "quantities": [{"quantity": "pKa, with 12 outer waters", "methods_and_checks": ["Single points in def2-TZVPD and SMD water, with any CCSD(T) in a local approximation (DLPNO) and near its basis limit, on B3LYP-D4's structures and vibrations of the lowest forms that a learned potential proposed, at 25 °C. Any CCSD(T) has ωB97M-V's outer waters. All methods share their arrangements, which scatter by about 6 kJ/mol a solute, so small differences between members may be chance. Against 183 pKa values of complexes and oxoacids that were measured, or follow from measured constants, ωB97M-V's values with 12 outer waters were 1.6 powers of ten off on average (26% of their mean size), with a mean error of −0.3. The other methods' average misses were: PBE0-D3(BJ) 2.2, r²SCAN-D4 2.6, CCSD(T) 2.1 (on 81). Between like-charged cases that differ only in the ion or the ligand, the 1548 changes were off by 55% of their measured mean size, and 90% of the 1221 of a power of ten or more had the right sign. Within one oxidation state, the 563 changes were off by 80% of their measured mean size, and 85% of the 362 of a power of ten or more had the right sign. The check of ωB97M-V, whose marks were 2 powers of ten, 50% and 85%, was missed. "], "members": [{"member": "n = 1", "note": "[Ce(C₆H₄O₂)(H₂O)₆]⁺ ⇌ [Ce(C₆H₄O₂)(OH)(H₂O)₄] + H₂O + H⁺.", "ωB97M-V": 12.6, "PBE0-D3(BJ)": 10.1, "r²SCAN-D4": 10.0}, {"member": "n = 2", "note": "[Ce(C₆H₄O₂)₂(H₂O)₄]⁻ ⇌ [Ce(C₆H₄O₂)₂(OH)(H₂O)]²⁻ + 2 H₂O + H⁺.", "ωB97M-V": 14.6, "PBE0-D3(BJ)": 9.6, "r²SCAN-D4": 11.1}], "agreement": {"margin": 0.5, "all methods": {"on_each_member's_sign": {"agree": 2, "disagree": 0}, "on_each_pair's_order": {"agree": 0, "disagree": 0, "too_close_to_tell": 1}}, "PBE0-D3(BJ) against ωB97M-V": {"on_each_member's_sign": {"agree": 2, "disagree": 0}, "on_each_pair's_order": {"agree": 0, "disagree": 0, "too_close_to_tell": 1}, "mean_difference": -3.75, "mean_absolute_difference_as_percent_of_the_mean_size": 27.6, "mean_absolute_difference_in_changes_between_members_as_percent_of_their_mean_size": 125.0}, "r²SCAN-D4 against ωB97M-V": {"on_each_member's_sign": {"agree": 2, "disagree": 0}, "on_each_pair's_order": {"agree": 1, "disagree": 0}, "mean_difference": -3.05, "mean_absolute_difference_as_percent_of_the_mean_size": 22.4, "mean_absolute_difference_in_changes_between_members_as_percent_of_their_mean_size": 45.0}}}, {"quantity": "pKa, with no outer waters", "methods_and_checks": ["Single points in def2-TZVPD and SMD water, with any CCSD(T) in a local approximation (DLPNO) and near its basis limit, on B3LYP-D4's structures and vibrations of the lowest forms that a learned potential proposed, at 25 °C. Each species' form was chosen by ωB97M-V, allowing for outer waters, and so needn't be its lowest without them, or in another method. Against 184 pKa values of complexes and oxoacids that were measured, or follow from measured constants, ωB97M-V's values with no outer waters were 3.7 powers of ten off on average (61% of their mean size), with a mean error of −1.6. The other methods' average misses were: PBE0-D3(BJ) 3.7, r²SCAN-D4 3.6, LC-ωPBE-D3(BJ) 3.8, CCSD(T) 4.3 (on 98). Between like-charged cases that differ only in the ion or the ligand, the 1583 changes were off by 91% of their measured mean size, and 87% of the 1256 of a power of ten or more had the right sign. Within one oxidation state, the 564 changes were off by 118% of their measured mean size, and 85% of the 363 of a power of ten or more had the right sign. The check of ωB97M-V, whose marks were 2 powers of ten, 50% and 85%, was missed. "], "members": [{"member": "n = 1", "note": "[Ce(C₆H₄O₂)(H₂O)₇]⁺ ⇌ [Ce(C₆H₄O₂)(OH)(H₂O)₄] + 2 H₂O + H⁺.", "ωB97M-V": 10.3, "PBE0-D3(BJ)": 11.1, "r²SCAN-D4": 11.4, "LC-ωPBE-D3(BJ)": 11.2}, {"member": "n = 2", "note": "[Ce(C₆H₄O₂)₂(H₂O)₄]⁻ ⇌ [Ce(C₆H₄O₂)₂(OH)(H₂O)]²⁻ + 2 H₂O + H⁺.", "ωB97M-V": 11.5, "PBE0-D3(BJ)": 12.8, "r²SCAN-D4": 12.9, "LC-ωPBE-D3(BJ)": 12.8}], "agreement": {"margin": 0.5, "all methods": {"on_each_member's_sign": {"agree": 2, "disagree": 0}, "on_each_pair's_order": {"agree": 1, "disagree": 0}}, "PBE0-D3(BJ) against ωB97M-V": {"on_each_member's_sign": {"agree": 2, "disagree": 0}, "on_each_pair's_order": {"agree": 1, "disagree": 0}, "mean_difference": 1.05, "mean_absolute_difference_as_percent_of_the_mean_size": 9.6, "mean_absolute_difference_in_changes_between_members_as_percent_of_their_mean_size": 41.7}, "r²SCAN-D4 against ωB97M-V": {"on_each_member's_sign": {"agree": 2, "disagree": 0}, "on_each_pair's_order": {"agree": 1, "disagree": 0}, "mean_difference": 1.25, "mean_absolute_difference_as_percent_of_the_mean_size": 11.5, "mean_absolute_difference_in_changes_between_members_as_percent_of_their_mean_size": 25.0}, "LC-ωPBE-D3(BJ) against ωB97M-V": {"on_each_member's_sign": {"agree": 2, "disagree": 0}, "on_each_pair's_order": {"agree": 1, "disagree": 0}, "mean_difference": 1.1, "mean_absolute_difference_as_percent_of_the_mean_size": 10.1, "mean_absolute_difference_in_changes_between_members_as_percent_of_their_mean_size": 33.3}}}]}